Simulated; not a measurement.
{"formula": "LaPu2O6", "space_group": "Cm", "property": "relaxed structure and formation energy", "method": {"name": "r²SCAN+U (U = 1 eV on Pu)", "program": "dft", "known_error": "On 18 oxides and halides of Np and Pu in our tests, each left out of the fit of its elements' energies, it missed measured formation enthalpies by 0.04 eV per atom on average, but, partly against estimated enthalpies, it put some halides 0.05 to 0.27 too low."}, "notes": ["A learned potential took the relaxation's first steps, and DFT finished it. No distortion of lower symmetry was looked for, except any that an order of spins or orbitals brings, so the crystal may be unstable against one.", "The values with spin–orbit coupling rest on a further run, with no atom moved and the spins started along c. All the others leave it out.", "The hull is built from a list of measured and predicted phases of these elements, in the same method. Most of those were relaxed by a learned potential and then loosely by DFT, which in a few left the potential's cell as it was.", "The energies of the metals with a U, and of O₂, F₂ and Cl₂, each have a shift that is fitted to measured formation enthalpies.", "The density takes Pu's mass number as 244.", "A label such as Pu1 counts that element's sites, in the structure's order.", "The formation energy is relative to double hcp La, Pu's fitted energy and O₂'s fitted energy.", "Our list of phases has no other structure of this formula, so none was compared.", "The moments on plutonium are the spins alone, without the orbital moment, which opposes the spin and is usually as large or larger. The real moments on plutonium, and their order, may be quite different, or they may vanish.", "Plutonium has no stable isotope, so this crystal is radioactive.", "The formation energy isn't corrected for spin–orbit coupling.", "In our tests on NpO₂ and PuO₂, the gap in r²SCAN+U was 0.9 to 1.4 eV too narrow (against the measured gaps in McCleskey et al., J. Appl. Phys. 113, 013515, 2013).", "With spin–orbit coupling a gap in r²SCAN+U is usually too narrow, so it needn't be nearer the real one than the gap without.", "r²SCAN+U can choose the wrong magnetic order, or give one to a crystal that really has none.", "With a U, an order of the f orbitals can distort a crystal far more than it really does."], "caution": "Some of these results are doubtful; see the notes after them.", "values": {"formation_energy_eV_per_atom": -3.489, "energy_above_hull_meV_per_atom": 35, "band_gap_eV": 0.85, "gap_is_direct": false, "least_direct_gap_eV": 0.98, "density_g_per_cm3": 9.79, "volume_Å3_per_atom": 13.63, "magnetic_order": "ferromagnetic", "kind_of_order_is_decided_in_this_method": true, "net_moment_μB_per_formula_unit": 7.0, "band_gap_with_spin_orbit_eV": 0.67, "dimensions_of_bonding": 3, "is_polar": true, "nearest_neighbours_Å": {"Pu–O": 2.11, "La–O": 2.41}, "neighbours": {"La": "8 O at 2.41 to 2.50 Å [LaO₈ cube]", "Pu1": "8 O at 2.28 to 2.46 Å [PuO₈ cube]", "Pu2": "8 O at 2.11 to 2.38 Å [PuO₈ cube]", "O1, O2 and O6": "3 Pu at 2.28 to 2.38 Å and 1 La at 2.43 to 2.49 Å", "O3": "2 Pu at 2.28 and 2.35 Å and 2 La at 2.41 Å", "O4": "2 Pu at 2.11 and 2.46 Å and 2 La at 2.50 Å", "O5": "3 Pu (1 at 2.15 and 2 at 2.44 Å) and 1 La at 2.50 Å"}, "shortest_distances_of_other_pairs_Å": {"La–Pu": 3.75, "Pu–Pu": 3.82, "La–La": 3.91}, "lowest_mixture_of_other_formulas": [{"formula": "LaPuO4", "space_group": "R-3m", "share_of_atoms": 0.667, "formation_energy_eV_per_atom": -3.48, "structure_is_by_analogy": true}, {"formula": "PuO2", "space_group": "Fm-3m", "share_of_atoms": 0.333, "formation_energy_eV_per_atom": -3.613, "structure_is_from": "the Materials Project"}], "energy_above_that_mixture_meV_per_atom": 35}, "structure": {"cell": {"a": 12.471, "b": 3.907, "c": 5.505, "beta": 113.83}, "sites": [["La", "2a", 0, 0, 0], ["Pu", "2a", 0.3289, 0, 0.3194], ["Pu", "2a", 0.6654, 0, 0.6591], ["O", "2a", 0.1694, 0, 0.4219], ["O", "2a", 0.1765, 0, 0.8956], ["O", "2a", 0.4987, 0, 0.255], ["O", "2a", 0.5103, 0, 0.7256], ["O", "2a", 0.8197, 0, 0.5754], ["O", "2a", 0.8207, 0, 0.0888]], "relaxed_in": "r²SCAN+U (U = 1 eV on Pu)", "before_relaxation": {"source": "a calculated one, made by putting other elements into a structure from the Materials Project or the Crystallography Open Database and relaxing it with the learned potential PET-OMat", "space_group": "Immm", "cell": {"a": 3.884, "b": 5.503, "c": 11.391}, "sites": [["La", "2a", 0, 0, 0], ["Pu", "4i", 0, 0, 0.3326], ["O", "4h", 0, 0.2284, 0.5], ["O", "8l", 0, 0.2618, 0.176]]}}, "notes_on_the_results": {"notes": ["The crystal's relaxation began in space group Immm with 9 atoms in the primitive cell, and didn't keep that symmetry.", "Through its 8 O, La shares edges with 2 La and 10 Pu. Through its 8 O, each Pu shares edges with 5 La and 7 Pu.", "Occupations of the f shells' natural orbitals, out of 1 for each spin, with U = 1 eV on Pu: Pu2, majority 0.99 × 3, 0.45, 0.22 × 2, 0.20 and minority 0.22, 0.12, 0.11 × 2, 0.05 × 2, 0.04; Pu1, majority 0.99, 0.98 × 2, 0.97, 0.21, 0.11, 0.09 and minority 0.15, 0.08, 0.06, 0.05, 0.04 × 2, 0.03. These 5f orbitals are found without spin–orbit coupling, which would mix them, so the real states are combinations of them.", "The electrons with a U may settle in several states, and this is the lowest that a search found in this cell. The orbitals with a U have less symmetry than the starting structure, and the atoms were free to follow.", "The band gap is indirect, from a point near k = (1, 0.14, 0) to a point near k = (0, 0.39, 0). Both edges of the gap belong to the majority spin. The least direct gap within one spin lies at a point near k = (0, 0.43, 0). Here k is in the reciprocal axes of the conventional cell."]}, "run_times": {"relaxation_and_ground_state": ["r²SCAN+U single point, 25 runs (spin-polarised): from 35 s (9 atoms, 72 k-points) to 3.5 min (18 atoms, 60 k-points, light settings) on 4 vCPUs (Intel Xeon), summing to 31 min.", "r²SCAN+U single point, 22 runs (spin-polarised): from 20 s (18 atoms, 64 k-points, light settings) to 5.4 min (9 atoms, 320 k-points) on 16 vCPUs, summing to 28 min.", "r²SCAN+U search for the lowest filling of the orbitals, 4 runs (9 atoms, spin-polarised, light settings): from 60 s (30 k-points) to 3.7 min (32 k-points) on 4 vCPUs (Intel Xeon), summing to 9.1 min.", "r²SCAN+U relaxation, 14 runs (spin-polarised): from 91 s (9 atoms, 160 k-points, 5 steps) to 34 min (36 atoms, 120 k-points, 6 steps) on 16 vCPUs, summing to 90 min.", "r²SCAN+U relaxation, with its SCF unconverged, 3 runs (9 atoms, spin-polarised): from 60 s (160 k-points) to 4.0 min (160 k-points, 5 steps) on 16 vCPUs, summing to 7.3 min.", "r²SCAN+U single point with band energies, 2 runs (9 atoms, 320 k-points, spin-polarised): 56 s (bands at 26 k-points) and 77 s (bands at 281 k-points) on 16 vCPUs (Intel Xeon).", "r²SCAN+U single point with band energies (9 atoms, 120 k-points, bands at 19 k-points, spin-polarised): 1.8 min on 4 vCPUs (Intel Xeon).", "r²SCAN+U+SOC single point with band energies, 2 runs (9 atoms, 120 k-points): 2.4 min (bands at 19 k-points) and 5.8 min (with a search for the band edges over many further k-points) on 16 vCPUs (Intel Xeon).", "Together these used 39 vCPU-hours."]}}